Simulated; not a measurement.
{"formula": "AuInSe2", "space_group": "P4_2/m", "property": "spin–orbit splittings at the band edges", "method": {"name": "r²SCAN with spin–orbit coupling", "program": "dft", "known_error": "In our tests on 11 semiconductors with no atom heavier than tellurium, r²SCAN's split-off energies were typically 5% under the measured ones (in Carrier and Wei, arXiv:cond-mat/0403409), while its gaps are usually too narrow, and its spin splittings have had only one test against measurement (Sakano et al., arXiv:1205.3005)."}, "notes": ["The bands, and so the gap, were made self-consistent with spin–orbit coupling, with no atom moved.", "The crystal has an inversion, which with time reversal keeps every level twofold, so no band's spins are split.", "The remaining notes are on the crystal's structure and ground state.", "The gap in r²SCAN+rVV10 is typically 20 to 30% too narrow, by our tests."], "caution": "Some of these results are doubtful; see the notes after them.", "values": {"r²SCAN_gap_without_the_coupling_eV": 2.41, "r²SCAN_gap_with_the_coupling_eV": 2.31, "valence_top_at": "R", "conduction_bottom_at": "Γ", "valence_spin_splitting_meV": 0, "valence_spin_splitting_coefficient_α_eV_Å": 0, "conduction_spin_splitting_meV": 0, "conduction_spin_splitting_coefficient_α_eV_Å": 0}, "structure": {"cell": {"a": 5.904, "c": 6.926}, "sites": [["Au", "2c", 0, 0.5, 0], ["In", "2e", 0, 0, 0.25], ["Se", "4j", 0.2753, 0.1963, 0]], "relaxed_in": "r²SCAN+rVV10", "starting_structure": "a calculated one from the Open Quantum Materials Database"}, "ground_state": {"method": "r²SCAN+rVV10", "program": "dft", "energy_above_hull_meV_per_atom": 64, "magnetic_order": "none"}, "notes_on_the_results": {"notes": ["Without the coupling, the valence edge at R has three levels within 500 meV. With it, the second pair of levels there lies 381 meV lower than the first, and the third 618 meV lower. The closest fit to one threefold level has a split-off energy of 287 meV. That doesn't count as a value, since levels so far apart may be unrelated, and fit by chance.", "Without the coupling, the conduction edge isn't a threefold level that lies clear of the other bands, so it gets no split-off energy.", "The remaining notes are on the crystal's structure and ground state.", "Another structure of this formula, one from OQMD in space group I-42m, lies 49 meV per atom below the crystal."]}, "run_times": {"this_property": ["r²SCAN single point, 2 runs (8 atoms): 8 s (36 k-points) and 12 s (150 k-points) on 4 vCPUs (AMD EPYC).", "r²SCAN single point with band energies, 4 runs (8 atoms, 36 k-points): from 8 s (bands at 6 k-points) to 13 s (bands at 27 k-points) on 4 vCPUs (AMD EPYC), summing to 43 s.", "r²SCAN+SOC single point with band energies (8 atoms, 36 k-points, with a search for the band edges over many further k-points): 9 s on 16 vCPUs (AMD EPYC).", "Together these used 6.6 vCPU-minutes."]}}